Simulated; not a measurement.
{"formula": "PaNBr", "space_group": "R-3m", "property": "relaxed structure and formation energy", "method": {"name": "r²SCAN+rVV10", "program": "dft", "known_error": "On compounds of Pa to Cm in our tests, with or without rVV10, it missed over 50 measured formation enthalpies by 0.07 to 0.08 eV per atom and 147 volumes by 2.2% on average. Its competing phases and elements may have used any of our builds. Put on one zero, their energies agreed within 0.13 meV per atom in nine of ten, but about one magnetic run in fifty ended in another state."}, "notes": ["The values with spin–orbit coupling rest on a further run, with no atom moved. All the others leave it out. With Pa to Cm we haven't tested the coupling's effect on the formation energy against measurement, and it can differ much between functionals and between programs.", "The hull is built from a list of measured and predicted phases of these elements, in the same method. Most of those were relaxed by a learned potential and then loosely by DFT, which in a few left the potential's cell as it was.", "In our tests the cohesive energies of Th to Cm missed by up to 1 eV per atom.", "The formation energy is relative to tetragonal Pa, N₂ molecules and solid Br₂.", "Few compounds of Pa have been made, so a missing competing phase is likelier than usual.", "Protactinium has no stable isotope, so this crystal is radioactive.", "Where empty 5f levels set the gap, that in r²SCAN+rVV10 can be far narrower than a hybrid functional's, and we haven't tested it against measurement."], "caution": "Some of these results are doubtful; see the notes after them.", "values": {"formation_energy_eV_per_atom": -1.978, "energy_above_hull_meV_per_atom": 0, "cohesive_energy_eV_per_atom": 6.36, "band_gap_eV": 0.46, "gap_is_direct": false, "least_direct_gap_eV": 0.49, "density_g_per_cm3": 8.21, "volume_Å3_per_atom": 21.92, "magnetic_order": "none", "formation_energy_with_spin_orbit_eV_per_atom": -1.996, "band_gap_with_spin_orbit_eV": 0.37, "least_direct_gap_with_spin_orbit_eV": 0.41, "dimensions_of_bonding": 2, "is_polar": false, "nearest_neighbours_Å": {"Pa–N": 2.21, "Pa–Br": 3.05}, "neighbours": {"Pa": "4 N (1 at 2.21 and 3 at 2.31 Å) and 3 Br at 3.05 Å", "N": "4 Pa (1 at 2.21 and 3 at 2.31 Å)", "Br": "3 Pa at 3.05 Å"}, "shortest_distances_of_other_pairs_Å": {"Pa–Pa": 3.53}, "lowest_mixture_of_other_formulas": [{"formula": "PaBr4", "space_group": "I4_1/a", "share_of_atoms": 0.417, "formation_energy_eV_per_atom": -1.688, "structure_is_by_analogy": true}, {"formula": "Pa16N25", "space_group": "R3", "share_of_atoms": 0.38, "formation_energy_eV_per_atom": -2.004, "structure_is_by_analogy": true}, {"formula": "PaN", "space_group": "Fm-3m", "share_of_atoms": 0.204, "formation_energy_eV_per_atom": -1.849, "structure_is_from": "the Materials Project"}], "energy_above_that_mixture_meV_per_atom": -138}, "structure": {"cell": {"a": 3.902, "c": 29.926}, "sites": [["Pa", "6c", 0, 0, 0.2121], ["N", "6c", 0, 0, 0.1383], ["Br", "6c", 0, 0, 0.3857]], "relaxed_in": "r²SCAN+rVV10", "before_relaxation": {"source": "a calculated one from the Alexandria database", "space_group": "R-3m", "cell": {"a": 3.927, "c": 32.19}, "sites": [["Pa", "6c", 0, 0, 0.209], ["N", "6c", 0, 0, 0.1404], ["Br", "6c", 0, 0, 0.3934]]}}, "notes_on_the_results": {"notes": ["DFT reaches this structure both by itself and after a learned potential has taken the relaxation's first steps. No distortion of lower symmetry was looked for, except any that an order of spins or orbitals brings, so the crystal may be unstable against one.", "With a gap as narrow as this crystal's, r²SCAN+rVV10 can put the wrong valley lowest, as it does in Ge.", "Through its 4 N and 3 Br, Pa shares edges with 9 Pa.", "The strongest bonds, judged by their lengths, form layers, and the shortest contact between those is Br–Br at 3.86 Å.", "The PaBr₄ in the mixture lies 4 meV per atom below a measured form, which is in space group I4_1/amd (COD 1527192).", "Another structure of this formula, one built by analogy with a form of UNBr, in space group P4/nmm, lies 46 meV per atom above the crystal.", "No moments survive from a start with parallel spins.", "The band gap is indirect, from a point near k = (0.23, 0.15, 0.67) to the zone-boundary point k = (0.5, 0, 0.5). The least direct gap lies at a point near k = (0.35, 0, 0.89). Here k is in the reciprocal axes of the conventional cell.", "Spin–orbit coupling changes the gap by at most a third, and on average narrows the direct gaps by under a third of the least one, so the bands are taken not to be inverted by it."]}, "run_times": {"relaxation_and_ground_state": ["The learned potential PET-MAD, first guess at the structure, which DFT may not use (6 atoms): 12 s on 4 vCPUs (AMD EPYC).", "r²SCAN+rVV10 single point, 5 runs (6 atoms): from 7 s (100 k-points) to 16 s (100 k-points, spin-polarised) on 4 vCPUs, summing to 56 s.", "r²SCAN+rVV10 relaxation, 3 runs (6 atoms): from 9 s (100 k-points, 2 steps) to 17 s (169 k-points, 7 steps) on 4 vCPUs (AMD EPYC), summing to 38 s.", "r²SCAN+rVV10 relaxation (6 atoms, 432 k-points, 2 steps): 7 s on 16 vCPUs (AMD EPYC).", "r²SCAN+rVV10 single point with band energies, 3 runs (6 atoms, 200 k-points): from 7 s (bands at 12 k-points) to 13 s (bands at 106 k-points) on 4 vCPUs (AMD EPYC), summing to 28 s.", "r²SCAN+rVV10+SOC single point with band energies (6 atoms, 100 k-points, bands at 10 k-points): 14 s on 4 vCPUs (AMD EPYC).", "r²SCAN+rVV10+SOC single point with band energies (6 atoms, 100 k-points, with a search for the band edges over many further k-points): 9 s on 16 vCPUs (AMD EPYC).", "Together these used 14 vCPU-minutes."]}}